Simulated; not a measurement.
{"formula": "Ba2LaAsO6", "space_group": "Fm-3m", "property": "phonon spectrum", "method": {"name": "harmonic phonons by finite displacements in r²SCAN", "program": "The DFT code for the forces and phonopy 4.13 for the interpolation, with our own scripts for the force constants and sums", "known_error": "In our tests of r²SCAN on insulators without moments, the highest optical frequency at Γ, without any longitudinal shift, was typically 1.3% from the measured one (91 crystals) and the entropy at 298 K 1.2% (62), with nine in ten within about 6 and 4%, but one soft polar mode was 30% too low."}, "notes": ["The force constants are from frozen waves at 8 distinct wavevectors, on a superlattice that is at least 23 Å across.", "The LO–TO splitting is from Born charges and ε∞ found by perturbation theory with r²SCAN.", "The sums over the modes are given whether or not the crystal survives to each temperature, and leave out anharmonicity and thermal expansion.", "An instability between the calculated wavevectors could be missed, as could a weak one to a uniform strain.", "The Debye temperature is that of a Debye spectrum with the same mean frequency, and can lie far from the usual one, which rests on the sound waves.", "The dispersion's lines are in the reciprocal axes of the conventional cell, and run from Γ up to the wave that doubles the primitive cell. At ζ = 0 the longitudinal modes have their shift for that direction.", "The remaining notes are on the crystal's structure and ground state.", "The gap in r²SCAN is typically 20 to 30% too narrow, by our tests."], "values": {"has_imaginary_modes": false, "highest_frequency_cm-1": 737, "optical_frequencies_at_gamma_cm-1": [68, 68, 68, 102, 102, 102, 111, 111, 111, 193, 193, 193, 282, 282, 282, 387, 387, 387, 425, 425, 425, 495, 495, 574, 574, 574, 737], "frequencies_at_zone_boundary_cm-1": {"X": [71, 71, 77, 79, 79, 108, 122, 122, 130, 139, 179, 179, 196, 196, 204, 295, 295, 308, 406, 406, 407, 407, 460, 475, 498, 567, 570, 570, 663, 719], "L": [75, 75, 84, 89, 89, 95, 120, 135, 135, 157, 157, 177, 177, 184, 212, 269, 309, 309, 394, 394, 415, 415, 453, 476, 476, 492, 580, 580, 711, 716]}, "dispersion_cm-1": {"(ζ, 0, 0)": {"ζ = 0": [0, 0, 0, 68, 68, 68, 102, 102, 102, 111, 111, 130, 193, 193, 260, 282, 282, 282, 387, 387, 425, 425, 425, 492, 495, 495, 574, 574, 677, 737], "ζ = 1/2": [49, 49, 91, 91, 92, 92, 101, 118, 118, 129, 129, 158, 198, 198, 218, 289, 289, 296, 392, 392, 420, 420, 443, 462, 496, 538, 572, 572, 676, 730], "ζ = 1": [71, 71, 77, 79, 79, 108, 122, 122, 130, 139, 179, 179, 196, 196, 204, 295, 295, 308, 406, 406, 407, 407, 460, 475, 498, 567, 570, 570, 663, 719]}, "(ζ, ζ, 0)": {"ζ = 0": [0, 0, 0, 68, 68, 68, 102, 102, 102, 111, 111, 130, 193, 193, 260, 282, 282, 282, 387, 387, 425, 425, 425, 492, 495, 495, 574, 574, 677, 737], "ζ = 1/2": [64, 72, 83, 90, 92, 102, 125, 129, 131, 143, 156, 169, 173, 201, 213, 283, 296, 310, 394, 396, 417, 417, 455, 470, 476, 526, 570, 580, 695, 721], "ζ = 1": [71, 71, 77, 79, 79, 108, 122, 122, 130, 139, 179, 179, 196, 196, 204, 295, 295, 308, 406, 406, 407, 407, 460, 475, 498, 567, 570, 570, 663, 719]}, "(ζ, ζ, ζ)": {"ζ = 0": [0, 0, 0, 68, 68, 68, 102, 102, 102, 111, 111, 130, 193, 193, 260, 282, 282, 282, 387, 387, 425, 425, 425, 492, 495, 495, 574, 574, 677, 737], "ζ = 1/4": [52, 52, 82, 95, 96, 97, 97, 110, 110, 127, 127, 135, 190, 190, 247, 276, 296, 296, 389, 389, 421, 421, 438, 486, 486, 494, 577, 577, 688, 732], "ζ = 1/2": [75, 75, 84, 89, 89, 95, 120, 135, 135, 157, 157, 177, 177, 184, 212, 269, 309, 309, 394, 394, 415, 415, 453, 476, 476, 492, 580, 580, 711, 716]}}, "density_of_states": {"bin_width_cm-1": 40, "percent_of_modes": [0, 8, 15, 13, 10, 3, 1, 9, 0, 5, 9, 7, 4, 2, 7, 0, 1, 5, 2]}, "mean_frequency_cm-1": 298, "mean_frequency_by_element_cm-1": {"Ba": 95, "La": 159, "As": 304, "O": 388}, "debye_temperature_of_the_mean_frequency_K": 571, "widest_gap_cm-1": 83, "branch_groups": [{"branches": 15, "range_cm-1": [0, 260], "kinetic_energy_percent": {"Ba": 40, "O": 31, "La": 20}}, {"branches": 3, "range_cm-1": [269, 311], "kinetic_energy_percent": {"O": 99}}, {"branches": 10, "range_cm-1": [387, 580], "kinetic_energy_percent": {"O": 84, "As": 15}}, {"branches": 2, "range_cm-1": [663, 737], "kinetic_energy_percent": {"O": 96}}], "zero_point_energy_meV_per_atom": 55.4, "vibrational_free_energy_meV_per_atom": {"50 K": 55, "100 K": 52, "200 K": 39, "298 K": 18, "600 K": -86, "1000 K": -281}, "vibrational_entropy_J_per_K_mol_atoms": {"50 K": 2.4, "100 K": 7.8, "200 K": 17.3, "298 K": 24.8, "600 K": 40.3, "1000 K": 52.6}, "isochoric_heat_capacity_J_per_K_mol_atoms": {"50 K": 5.1, "100 K": 10.5, "200 K": 17.0, "298 K": 20.3, "600 K": 23.5, "1000 K": 24.4}, "isochoric_specific_heat_at_298_K_J_per_g_K": 0.348, "mean_on_site_force_constant_N_per_m": {"Ba": 86, "La": 248, "As": 494, "O": 173}, "rms_displacement_along_one_axis_at_298_K_Å": {"Ba": 0.088, "La": 0.063, "As": 0.056, "O": 0.098}, "rms_displacement_along_one_axis_at_0_K_Å": {"Ba": 0.038, "La": 0.03, "As": 0.032, "O": 0.062}}, "structure": {"cell": {"a": 8.411}, "sites": [["Ba", "8c", 0.25, 0.25, 0.25], ["La", "4a", 0, 0, 0], ["As", "4b", 0.5, 0.5, 0.5], ["O", "24e", 0.2793, 0, 0]], "relaxed_in": "r²SCAN", "starting_structure": "a calculated one from the Alexandria database"}, "ground_state": {"method": "r²SCAN", "program": "dft", "energy_above_hull_meV_per_atom": 78, "magnetic_order": "none"}, "notes_on_the_results": {"notes": ["The optical frequencies at Γ are without the shift of the longitudinal modes, which takes none above the highest.", "The zone's boundary is listed only where a wave doubles the cell. The softest mode there has 58% of its kinetic energy on Ba and 33% on La, and moves the atoms mostly across the wavevector."]}, "run_times": {"this_property": ["r²SCAN single point, 13 runs: from 7 s (10 atoms, 4×4×4 k-mesh) to 21 s (20 atoms, 32 k-points) on 4 vCPUs (AMD EPYC), summing to 3.5 min.", "r²SCAN single point, 25 runs (40 atoms, 16 k-points): 9 to 28 s each on 16 vCPUs, summing to 5.4 min.", "r²SCAN DFPT permittivity and Born charges with their ground state (10 atoms, 4×4×4 k-mesh, further k-points of its own for the field's response): 14 s on 4 vCPUs (AMD EPYC).", "phonopy, phonon spectrum and thermal properties from given force constants (10 atoms): 3 s on 4 vCPUs (Intel Xeon).", "phonopy, phonon density of states from given force constants (10 atoms): 5 s on 4 vCPUs (AMD EPYC).", "phonopy, phonon dispersion from given force constants (10 atoms): 2 s on 4 vCPUs (AMD EPYC).", "Together these used 1.7 vCPU-hours."]}}